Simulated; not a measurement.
{"title": "Co-reactant's ligand exchange, on hydroxylated rutile SnO₂(110), with 4.7 terminal OH and 4.7 bridging OH per nm²: first SnI₄ binds at O–H and loses I as HI; and in this step H₂O replaces the grafted group's I with OH, releasing HI", "sort": "co-reactant's ligand exchange", "process": "Steps of this sort occur in a co-reactant's half-cycle of atomic layer deposition. These molecules and this surface are one of many combinations that were calculated for comparison, and need not be a working process.", "equation": "O–SnI₃* + H₂O → O–SnI₂(OH)* + HI", "notation": "A star marks what is bound to the surface. The atoms before a grafted atom count the surface's hydrogens that its ligands have taken, and it may be bonded to more.", "surface": "hydroxylated rutile SnO₂(110), with 4.7 terminal OH and 4.7 bridging OH per nm², carrying the product of O–H* + SnI₄ → O–SnI₃* + HI. Its Sn atom is bonded to one O and one OH of the face's own", "molecules": ["SnI₄, tin tetraiodide", "H₂O, water", "HI, hydrogen iodide"], "series": [{"series": "on several surfaces: first SnI₄ binds at X–H and loses I as HI; and in this step H₂O replaces the grafted group's I with OH, releasing HI", "what_changes": "the surface", "here": "hydroxylated rutile SnO₂(110), with 4.7 terminal OH and 4.7 bridging OH per nm²"}, {"series": "on hydroxylated rutile SnO₂(110), with 4.7 terminal OH and 4.7 bridging OH per nm²: first SnL₄ binds at O–H and loses L as HL; and in this step H₂O replaces the grafted group's L with OH, releasing HL", "what_changes": "the ligand L", "here": "I"}], "method": {"slab": "The slab was cut from the bulk crystal, with 4 trilayers, of which the lowest 2 are held. Water was split on it, at places that were sought with the learned potential PET-MAD and ranked in r²SCAN+rVV10. Its back has the same ending, which is held too. The cell has r²SCAN+rVV10's own lattice constants. Binding on this face changes with the number of layers. On the bare slab, split water is bound about 0.1 eV (6%) more weakly than with five or six. For this record DFT relaxed all but the 90 held atoms of the slab's 183 (Sn₄₉H₂₃O₁₀₈I₃), in a periodic cell of 11.71 by 11.71 Å at 70° (1.29 nm²) that is 30 Å high. Any DFT that went into making the slab beforehand, as for its lattice constants, was done in our DFT code, another plane-wave PAW code.", "dft": "Plane-wave PAW DFT in VASP 6.6.1, with a cutoff of 500 eV, the Γ point alone, Gaussian smearing of 0.01 eV and a dipole correction. Each gas is one molecule in a box, at the same cutoff. The PAW datasets are VASP's H_GW, I, O_GW_new and Sn_d, whose projectors are applied in real space on slabs. Structures were converged on r²SCAN+rVV10's own forces, to 0.03 eV/Å unless a doubt says otherwise, by our optimiser, in which a learned potential only chooses the next point. Each energy is then a single point from a fresh start, with its total moment held at a whole number. Where a closed shell on a slab had orbitals that polarise easily, or a narrow gap, a start with opposed moments was tried too, and a triplet if that won, if the gap was narrow or, in r²SCAN+rVV10, if one atom had filled and empty levels close together. A molecule with a small gap was tried at other total moments. Other methods began from r²SCAN+rVV10's moments, and on a slab kept an open shell's total. The lowest state is given, and that search can miss a lower one. The values in HSE06-D3(BJ), rev-vdW-DF2 and RPBE are such single points on r²SCAN+rVV10's structures, and not those methods' own minima or saddles. RPBE has no dispersion term, so can put a state that dispersion binds, as it does a large adsorbed molecule, far too high. Short launches in RPBE start each run, seed its spins, and print the charges of r²SCAN+rVV10's orbitals, which they then hold still. Their energies and forces, of which VASP can warn, aren't used.", "search": "Paths were searched with the potential PET-MAD (PET-MAD-S 1.6, learned from r²SCAN without spin), with D3(BJ) added. From 11 choices of reacting atoms it relaxed 224 poses with the bonds half made, tried to climb from 39 of them to saddles, and drove the bonds from 20 other starts, and found 27 paths, repeats included. The choices were of these sorts: at the grafted Sn, with the molecule's hydrogen going straight to the I; at the grafted Sn, with the molecule's proton passed on by an OH bonded to one Sn; at the grafted Sn, with the molecule's proton passed on by an OH bonded to two Sn. A second learned potential made 180 further searches for saddles and relaxed 200 poses of the adsorbed gas. The path that is given began as the second potential's proposal. 8 of the lowest paths were then tried in DFT. The record gives one that runs downhill from the gas if there is one, and otherwise the lowest, preferring those without side reactions. Each saddle has a negative curvature in DFT, and was followed down on both sides. A lower path, or another reaction altogether, may exist. Any barrier between the gas and the path's start wasn't searched for in DFT.", "zero_point_terms": "They are harmonic, from the vibrations of 10 atoms at and around the reacting bonds, with all the others held. Each is for r²SCAN+rVV10's own states, and needn't suit a method whose value is between others. DFT's are from central differences of 0.03 Å, which soften the turning of an X–H, so that a free H₂'s or HF's reads up to about 200i cm⁻¹. "}, "known_errors": ["This sort of step missed our check against measurements. Against 4 measured apparent activation energies, of silanes with silica's OH and of water with Al–CH₃, with zero-point terms added, r²SCAN+rVV10 was off by 0.27 eV on average (31% of their mean size), and too low in 2. On the same structures the error was 0.26 eV (30%) in HSE06-D3(BJ), 0.28 eV (33%) in rev-vdW-DF2, 0.48 eV (56%) in RPBE. Of 5 differences over 0.3 eV between those cases, r²SCAN+rVV10 had the right sign in 3, and was off by 0.45 eV (55%) on average. One reference was measured in supercritical CO₂, and one is our slope through two measured rates. No barrier of a metal precursor, or on a nitride, was checked. As a rough test of energies, one molecule's ligand exchanges in r²SCAN+rVV10 released this share of a whole cycle's measured heat, which includes the film's condensation: 72% for Al₂O₃. These checks, and any counts of repeated searches, are from calculations in our DFT code, another code. On our DFT code's structures for 81 cases, VASP's barriers and energies differed from that code's by a mean 0.016 eV in r²SCAN+rVV10 (1.4% of their mean size), by 0.009 eV or less in HSE06-D3(BJ) and RPBE (under 1%), and by 0.031 eV in rev-vdW-DF2 (3%). In the 38 quickest of 64 cases that were repeated whole, r²SCAN+rVV10's values differed by a median 0.013 eV (1%). But three of those searches ended with another path or site, and had values up to fourfold, or 1.5 eV, apart.", "In 97 random steps of this kind, searched with one potential, a second search with twice the tries found a path more than 0.1 eV lower, or one with no barrier, in 16, where barriers averaged 0.9 eV. Three slower ones hadn't ended, and neither search can find a mechanism that wasn't among its routes.", "In our DFT code, a finer k-mesh moved barriers and reaction energies by under 0.01 eV on average (under 1%), and by 0.17 eV at most.", "Energies are electronic ones, extrapolated to no smearing, with no zero-point, thermal or entropy terms and no spin–orbit coupling. They hold for this slab and coverage, and the slab's size wasn't varied for this case."], "doubts": ["Some of these results are doubtful; see the notes after them."], "reacting_bonds": {"site_and_mechanism": "at the grafted Sn, with the molecule's hydrogen going straight to the I", "bonds_to_form": ["H185–I181", "Sn180–O184"], "bonds_to_break": ["O184–H185"], "bonds_free_to_break_or_stay": ["Sn180–I181"]}, "outcome": "One saddle was found on the path. The path's largest rise is from the adsorbed complex to the products apart.", "values": [{"quantity": "barrier", "definition": "The energy of the saddle less that of the adsorbed complex. The path itself starts 0.16 eV above the latter, and no barrier between those two was calculated.", "eV": {"r²SCAN+rVV10": 1.18, "HSE06-D3(BJ)": 1.32, "rev-vdW-DF2": 1.16, "RPBE": 0.9}, "agreement": "The slab's 3 methods with dispersion span 0.16 eV, or 14% of r²SCAN+rVV10's value.", "zero_point_term_to_add_eV": {"r²SCAN+rVV10": -0.16}}, {"quantity": "saddle's energy from the gas", "definition": "The energy of the saddle less that of the reactants apart. It's negative where the saddle lies below the gas's level.", "eV": {"r²SCAN+rVV10": 0.48, "HSE06-D3(BJ)": 0.63, "rev-vdW-DF2": 0.55, "RPBE": 0.76}, "agreement": "The slab's 3 methods with dispersion agree on the sign, and span 0.15 eV, or 31% of r²SCAN+rVV10's value. RPBE, without dispersion, has the same sign as r²SCAN+rVV10.", "zero_point_term_to_add_eV": {"r²SCAN+rVV10": -0.06}}, {"quantity": "reverse barrier", "definition": "The energy of the saddle less that of the path's end.", "eV": {"r²SCAN+rVV10": 0.01, "HSE06-D3(BJ)": 0.02, "rev-vdW-DF2": 0.02, "RPBE": -0.01}, "agreement": "The slab's 3 methods with dispersion span 0.01 eV.", "zero_point_term_to_add_eV": {"r²SCAN+rVV10": -0.01}}, {"quantity": "largest rise", "definition": "Each method's own largest rise from one state to a later one, between the reactants and the products, among the states that it calculated. In r²SCAN+rVV10 it's from the adsorbed complex to the products apart.", "eV": {"r²SCAN+rVV10": 1.45, "HSE06-D3(BJ)": 1.67, "rev-vdW-DF2": 1.43, "RPBE": 0.91}, "agreement": "The slab's 3 methods with dispersion span 0.24 eV, or 17% of r²SCAN+rVV10's value.", "zero_point_term_to_add_eV": {"r²SCAN+rVV10": -0.18}}, {"quantity": "adsorption energy", "definition": "The energy of the adsorbed complex less that of the reactants apart. It's negative where the gas binds, before it reacts. Only places near the reacting sites were searched.", "eV": {"r²SCAN+rVV10": -0.71, "HSE06-D3(BJ)": -0.68, "rev-vdW-DF2": -0.61, "RPBE": -0.14}, "agreement": "The slab's 3 methods with dispersion agree on the sign, and span 0.10 eV, or 14% of r²SCAN+rVV10's value. RPBE, without dispersion, has the same sign as r²SCAN+rVV10.", "zero_point_term_to_add_eV": {"r²SCAN+rVV10": 0.1}}, {"quantity": "reaction energy", "definition": "The energy of the products apart less that of the reactants apart. It's negative where the step releases energy. The surface after was relaxed from this path's end, and may not be in its lowest form.", "eV": {"r²SCAN+rVV10": 0.75, "HSE06-D3(BJ)": 0.99, "rev-vdW-DF2": 0.82, "RPBE": 0.69}, "agreement": "The slab's 3 methods with dispersion agree on the sign, and span 0.24 eV, or 32% of r²SCAN+rVV10's value. RPBE, without dispersion, has the same sign as r²SCAN+rVV10.", "zero_point_term_to_add_eV": {"r²SCAN+rVV10": -0.08}}, {"quantity": "reaction energy to the lowest product found", "definition": "The same equation's energy, to the lowest product of a separate search over sites and conformers, which a learned potential proposed and DFT relaxed. No path to that product was calculated. This case's series take this value. Its route or site, before it relaxed: at the grafted Sn, with the molecule's proton passed on by an OH bonded to two Sn. In it O172 is bonded to H185, Sn142 and Sn180; Sn180 is bonded to O174, O184, O172, I182 and I181; O184 is bonded to H186 and Sn180; H185 is bonded to O172.", "eV": {"r²SCAN+rVV10": 0.52, "HSE06-D3(BJ)": 0.75, "rev-vdW-DF2": 0.64, "RPBE": 0.52}, "agreement": "The slab's 3 methods with dispersion agree on the sign, and span 0.23 eV, or 44% of r²SCAN+rVV10's value. RPBE, without dispersion, has the same sign as r²SCAN+rVV10."}, {"quantity": "reaction energy before anything leaves", "definition": "The energy of the path's end less that of the reactants apart.", "eV": {"r²SCAN+rVV10": 0.47, "HSE06-D3(BJ)": 0.61, "rev-vdW-DF2": 0.53, "RPBE": 0.77}, "agreement": "The slab's 3 methods with dispersion agree on the sign, and span 0.14 eV, or 30% of r²SCAN+rVV10's value. RPBE, without dispersion, has the same sign as r²SCAN+rVV10.", "zero_point_term_to_add_eV": {"r²SCAN+rVV10": -0.05}}, {"quantity": "desorption energy of what leaves", "definition": "The energy of the products apart less that of the path's end. It includes the surface's relaxation afterwards, and no barrier to it was searched for.", "eV": {"r²SCAN+rVV10": 0.28, "HSE06-D3(BJ)": 0.38, "rev-vdW-DF2": 0.28, "RPBE": -0.08}, "agreement": "The slab's 3 methods with dispersion agree on the sign, and span 0.10 eV, or 36% of r²SCAN+rVV10's value. RPBE, without dispersion, has the opposite sign to r²SCAN+rVV10.", "zero_point_term_to_add_eV": {"r²SCAN+rVV10": -0.03}}], "rate_constants": {"about": "log₁₀ of rates in s⁻¹ over one saddle at one site, by harmonic transition-state theory. Each takes its method's energies, and r²SCAN+rVV10's quantum vibrations of the atoms that the zero-point terms cover, with those under 50 cm⁻¹ raised to that. The spread is that of the methods with dispersion. It isn't the whole error, since tunnelling, other paths, anharmonic motion and the other atoms' entropy are left out. None is given where a barrier is too low for the theory, or from a molecule that the method binds by under 3kT. They haven't been checked against measurements, and aren't rates of growth or etching.", "tables": [{"of": "From the gas over the saddle. It's for a free site and an ideal gas at 1 Torr, and holds while adsorbed molecules mostly desorb again. None is given where they would mostly fill the site. The products lie above this saddle, so the whole step can be far slower.", "rates": [{"celsius": 100, "log10_per_second": {"r²SCAN+rVV10": -2.4, "HSE06-D3(BJ)": -4.6, "rev-vdW-DF2": -3.5, "RPBE": -6.3}, "spread_in_decades": 2.2}, {"celsius": 200, "log10_per_second": {"r²SCAN+rVV10": -1.2, "HSE06-D3(BJ)": -2.9, "rev-vdW-DF2": -2.0, "RPBE": -4.2}, "spread_in_decades": 1.7}, {"celsius": 300, "log10_per_second": {"r²SCAN+rVV10": -0.4, "HSE06-D3(BJ)": -1.8, "rev-vdW-DF2": -1.1, "RPBE": -2.9}, "spread_in_decades": 1.4}, {"celsius": 400, "log10_per_second": {"r²SCAN+rVV10": 0.2, "HSE06-D3(BJ)": -1.0, "rev-vdW-DF2": -0.4, "RPBE": -1.9}, "spread_in_decades": 1.2}]}, {"of": "From the adsorbed complex over the saddle. The molecule can desorb instead, so this doesn't rank gases by how readily they react. The products lie above this saddle, so the whole step can be far slower.", "rates": [{"celsius": 100, "log10_per_second": {"r²SCAN+rVV10": -0.5, "HSE06-D3(BJ)": -2.3, "rev-vdW-DF2": -0.2, "RPBE": null}, "spread_in_decades": 2.1}, {"celsius": 200, "log10_per_second": {"r²SCAN+rVV10": 2.6, "HSE06-D3(BJ)": 1.2, "rev-vdW-DF2": 2.8, "RPBE": null}, "spread_in_decades": 1.6}, {"celsius": 300, "log10_per_second": {"r²SCAN+rVV10": 4.6, "HSE06-D3(BJ)": 3.4, "rev-vdW-DF2": 4.8, "RPBE": null}, "spread_in_decades": 1.4}, {"celsius": 400, "log10_per_second": {"r²SCAN+rVV10": 6.0, "HSE06-D3(BJ)": 5.0, "rev-vdW-DF2": 6.2, "RPBE": null}, "spread_in_decades": 1.2}]}]}, "notes": ["HSE06-D3(BJ)'s exact exchange is on VASP's coarser grid (PRECFOCK = Fast). "], "states": {"about": "All of these are r²SCAN+rVV10's, unless a key names another method. An atom's number is its place in the cell, and a bonded neighbour is any atom within about 1.3 times the sum of the covalent radii, which at a saddle can be a mere contact. Energies count from the surface before the step, with any arriving gas far away. An imaginary wavenumber is from DFT's curvature along a direction that the optimiser's model gave, so its size is roughly a lower limit. Stiff vibrations are the harmonic ones above 1300 cm⁻¹, of the atoms around the reacting bonds alone. A slab's gap and edges are those of the whole thin slab at its k-points, surface states and underside included, so they aren't the material's own. Where a molecule has no bound empty level, its LUMO is a state of its box. The dipole is the whole cell's, and is positive where its positive end is on top. Bader's charges are from VASP's smooth valence density, in basins that critic2 found, and in tests lay up to 0.23 e from those of our DFT code (about 6% of Si's, and 10% of H's). ", "in_order": [{"state": "the surface before the step", "is": "a minimum", "lengths_Å": {"Sn180–I181": 2.77}, "stiff_vibrations_per_cm": [3637], "bonded_neighbours_Å": {"Sn180": "O174 1.97, O172 2.40, I183 2.70, I182 2.71, I181 2.77", "I181": "Sn180 2.77"}, "bader_charges_e": {"Sn180": 1.7, "I181": -0.42}, "gap_eV": {"r²SCAN+rVV10": 1.06, "HSE06-D3(BJ)": 1.64}, "band_edges_from_the_vacuum_eV": {"r²SCAN+rVV10": {"highest_filled": -6.83, "lowest_empty": -5.77}, "HSE06-D3(BJ)": {"highest_filled": -7.28, "lowest_empty": -5.64}}, "dipole_e_Å": -0.42}, {"state": "the arriving gas", "is": "a molecule of H₂O", "lengths_Å": {"O184–H185": 0.96}, "stiff_vibrations_per_cm": [1629, 3778, 3882], "bonded_neighbours_Å": {"O184": "H185 0.96, H186 0.96", "H185": "O184 0.96"}, "bader_charges_e": {"O184": -1.25, "H185": 0.62}, "homo_lumo_gap_eV": {"r²SCAN+rVV10": 7.19, "HSE06-D3(BJ)": 7.95}}, {"state": "the adsorbed complex", "is": "a minimum off the path, the lowest that was found with the gas whole, which may lie at another site", "energy_eV": -0.71, "lengths_Å": {"O184–H185": 0.99, "O184–H178": 1.56, "H185–O173": 1.69}, "stiff_vibrations_per_cm": [1336, 1617, 2738, 3283, 3805], "bonded_neighbours_Å": {"O173": "H176 0.98, Sn143 2.04", "H178": "O172 1.02", "O184": "H186 0.96, H185 0.99", "H185": "O184 0.99"}, "bader_charges_e": {"O173": -1.3, "H178": 0.68, "O184": -1.33, "H185": 0.68, "sum over the atoms from the gas": 0.01}, "gap_eV": {"r²SCAN+rVV10": 0.75, "HSE06-D3(BJ)": 1.3}, "dipole_e_Å": -0.55}, {"state": "the path's start", "is": "a minimum", "energy_eV": -0.55, "lengths_Å": {"H185–I181": 2.81, "Sn180–O184": 2.25, "O184–H185": 0.97, "Sn180–I181": 2.81}}, {"state": "the saddle", "is": "a saddle", "energy_eV": 0.48, "lengths_Å": {"H185–I181": 1.62, "Sn180–O184": 1.97, "O184–H185": 3.24, "Sn180–I181": 5.19}, "angles_deg": {"O184–H185–I181": 99, "Sn180–I181–H185": 67, "H185–O184–Sn180": 133, "I181–Sn180–O184": 38}, "stiff_vibrations_per_cm": [2314, 3635, 3750], "bonded_neighbours_Å": {"Sn180": "O184 1.97, O174 1.98, O172 2.32, I183 2.70, I182 2.77", "I181": "H185 1.62", "O184": "H186 0.97, Sn180 1.97", "H185": "I181 1.62"}, "bader_charges_e": {"Sn180": 1.98, "I181": 0.04, "O184": -1.21, "H185": -0.02}, "gap_eV": {"r²SCAN+rVV10": 1.09, "HSE06-D3(BJ)": 1.69}, "dipole_e_Å": -0.38}, {"state": "the path's end", "is": "a minimum", "energy_eV": 0.47, "lengths_Å": {"H185–I181": 1.62, "Sn180–O184": 1.97, "O184–H185": 3.96, "Sn180–I181": 5.25}, "stiff_vibrations_per_cm": [2220, 3632, 3751], "bonded_neighbours_Å": {"Sn180": "O184 1.97, O174 1.97, O172 2.33, I183 2.70, I182 2.77", "I181": "H185 1.62", "O184": "H186 0.97, Sn180 1.97", "H185": "I181 1.62"}, "bader_charges_e": {"Sn180": 1.98, "I181": 0.0, "O184": -1.2, "H185": 0.0}, "gap_eV": {"r²SCAN+rVV10": 1.07, "HSE06-D3(BJ)": 1.66}, "dipole_e_Å": -0.41}, {"state": "the surface after the step", "is": "a minimum", "lengths_Å": {"Sn180–O184": 1.97}, "stiff_vibrations_per_cm": [3661, 3752], "bonded_neighbours_Å": {"Sn180": "O184 1.97, O174 1.97, O172 2.33, I183 2.69, I182 2.77", "O184": "H186 0.97, Sn180 1.97"}, "bader_charges_e": {"Sn180": 1.98, "O184": -1.22}, "gap_eV": {"r²SCAN+rVV10": 1.16, "HSE06-D3(BJ)": 1.76}, "band_edges_from_the_vacuum_eV": {"r²SCAN+rVV10": {"highest_filled": -6.84, "lowest_empty": -5.68}, "HSE06-D3(BJ)": {"highest_filled": -7.3, "lowest_empty": -5.54}}, "dipole_e_Å": -0.36}, {"state": "the leaving gas", "is": "a molecule of HI", "lengths_Å": {"H185–I181": 1.61}, "stiff_vibrations_per_cm": [2342], "bonded_neighbours_Å": {"I181": "H185 1.61", "H185": "I181 1.61"}, "bader_charges_e": {"I181": 0.04, "H185": -0.04}, "homo_lumo_gap_eV": {"r²SCAN+rVV10": 5.61, "HSE06-D3(BJ)": 6.2}}]}, "structures": {"about": "Positions in Å of the reacting groups and the atoms that hold them, with the vacuum along +z. The slab is periodic in its plane, so two bonded atoms may be printed a cell apart. The minima and saddles are r²SCAN+rVV10's.", "the path's start": "O172 3.30 6.76 20.58; O174 5.48 8.69 20.48; Sn180 4.71 7.69 22.04; I181 3.70 5.72 23.77; I182 6.81 8.65 23.59; I183 2.76 9.58 22.77; O184 6.01 5.93 21.52; H185 6.05 5.34 22.29; H186 6.88 5.95 21.06", "the saddle": "O172 3.16 6.91 20.53; O174 5.51 8.73 20.44; Sn180 4.93 7.53 21.91; I181 2.15 3.35 23.22; I182 7.27 7.98 23.31; I183 3.03 8.82 23.32; O184 5.01 5.56 21.96; H185 2.76 3.24 21.73; H186 5.70 5.29 22.58", "the path's end": "O172 3.18 6.91 20.54; O174 5.51 8.75 20.44; Sn180 4.95 7.55 21.91; I181 2.07 3.34 23.12; I182 7.27 8.07 23.32; I183 3.03 8.79 23.34; O184 5.10 5.59 21.93; H185 2.36 2.76 21.63; H186 5.81 5.35 22.53"}, "notes_on_the_results": {"doubts": ["At the saddle none of the step's own bonds is clearly forming or breaking: each is either well beyond a bond's length or little changed by the unstable mode, in which H185 moves most. So it's either a very loose saddle or that of another motion on the way, such as a group's turning. Values that rest on it are this path's, and a better path may lie lower."]}, "run_times": ["search for the lowest product with the learned potential PET-MAD and D3(BJ), 2 runs (185 to 186 atoms): 709 to 928 s each on 16 vCPUs (AMD EPYC).", "first guesses at the step's saddles with the learned potential PET-MAD and D3(BJ), 2 runs (185 to 186 atoms): 543 to 908 s each on 16 vCPUs (AMD EPYC, Intel Xeon).", "relaxations with a learned potential, and not DFT, 3 runs (183 to 186 atoms): 31 to 53 s each on one shared H100.", "checks of the proposed structures with the learned potential PET-MAD and D3(BJ), 3 runs (185 to 186 atoms): 48 to 713 s each on 8 vCPUs (AMD EPYC, Intel Xeon).", "r²SCAN+rVV10 relaxation in VASP, with the learned potential PET-MAD choosing the steps, 17 runs (180 to 186 atoms): 643 to 2,509 s each on 32 vCPUs (AMD EPYC, Intel Xeon).", "r²SCAN+rVV10 single point in VASP, after a rough start in RPBE, 20 runs (180 to 186 atoms): 505 to 15,322 s each on 32 vCPUs (AMD EPYC, Intel Xeon).", "r²SCAN+rVV10 relaxation of a molecule in VASP, with the learned potential PET-MAD choosing the steps, 3 runs (2 to 5 atoms): 81 to 139 s each on 8 vCPUs (AMD EPYC, Intel Xeon).", "r²SCAN+rVV10 single point of a molecule in VASP, after a rough start in RPBE, 3 runs (2 to 5 atoms): 86 to 830 s each on 8 vCPUs (AMD EPYC, Intel Xeon).", "relaxations with the learned potential PET-MAD and D3(BJ), 2 runs (183 to 184 atoms): 189 to 198 s each on 16 vCPUs (AMD EPYC).", "search for the step's paths with the learned potential PET-MAD and D3(BJ) (186 atoms): 13,240 s on 16 vCPUs (AMD EPYC).", "searches for saddles and their ends with a learned potential, and not DFT, 3 runs (186 atoms): 20 to 735 s each on one shared H100.", "turning groups about their bonds, with no energies: 3 s on 4 vCPUs (AMD EPYC).", "r²SCAN+rVV10 search for saddles and their ends in VASP, with the learned potential PET-MAD choosing the steps (186 atoms): 61,903 s on 32 vCPUs (AMD EPYC).", "rev-vdW-DF2 single point in VASP, after a rough start in RPBE, 6 runs (183 to 186 atoms): 1,067 to 4,070 s each on 16 vCPUs (AMD EPYC, Intel Xeon).", "RPBE single point in VASP, after a rough start in RPBE, 6 runs (183 to 186 atoms): 674 to 1,213 s each on 16 vCPUs (AMD EPYC).", "HSE06-D3(BJ) single point in VASP, after a rough start in RPBE, 6 runs (183 to 186 atoms): 6,033 to 25,576 s each on 32 vCPUs (AMD EPYC, Intel Xeon).", "rev-vdW-DF2 single point of a molecule in VASP, after a rough start in RPBE, 2 runs (2 to 3 atoms): 31 to 38 s each on 8 vCPUs (AMD EPYC).", "RPBE single point of a molecule in VASP, after a rough start in RPBE, 2 runs (2 to 3 atoms): 17 to 20 s each on 8 vCPUs (AMD EPYC).", "HSE06-D3(BJ) single point of a molecule in VASP, after a rough start in RPBE, 2 runs (2 to 3 atoms): 25 to 32 s each on 8 vCPUs (AMD EPYC, Intel Xeon).", "r²SCAN+rVV10 force constants by finite differences in VASP, 5 runs (183 to 186 atoms): 9,453 to 12,398 s each on 32 vCPUs (AMD EPYC, Intel Xeon).", "r²SCAN+rVV10 force constants by finite differences in VASP, 2 runs (2 to 3 atoms): 314 to 363 s each on 8 vCPUs (AMD EPYC)."]}